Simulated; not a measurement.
{"series": "Binding of C₅H₇O₂⁻, to give Fe(III) with n × acetylacetonate, at a net charge of +3 − n", "what_changes": "the number of ligands, n", "about": "These values are gathered from the members' own records, and the series may have further members that aren't given here. A pair of members is compared in the methods that have both. The methods disagree on it if two put it in opposite orders, each by more than any stated margin, and it's otherwise too close to tell if one is within that margin. Signs are counted likewise. A percentage is null where the mean size is within the margin. Agreement between methods doesn't show that they're right.", "quantities": [{"quantity": "log₁₀ K of binding, with 12 outer waters", "methods_and_checks": ["Single points in def2-TZVPD and SMD water, with any CCSD(T) in a local approximation (DLPNO) and near its basis limit, on B3LYP-D4's structures and vibrations of the lowest forms that a learned potential proposed, at 25 °C. Any CCSD(T) has ωB97M-V's outer waters. All methods share their arrangements, which scatter by about 6 kJ/mol a solute, so small differences between members may be chance. Against 553 binding constants that were measured, or follow from measured constants, ωB97M-V's values with 12 outer waters were 2.5 powers of ten off on average (50% of their mean size), with a mean error of +1.8. The other methods' average misses were: PBE0-D3(BJ) 3.3, r²SCAN-D4 2.9, CCSD(T) 2.5 (on 131). Between like-charged cases that differ only in the ion or the ligand, the 2741 changes were off by 67% of their measured mean size, and 92% of the 1754 of a power of ten or more had the right sign. Within one oxidation state, the 2708 changes were off by 67% of their measured mean size, and 92% of the 1736 of a power of ten or more had the right sign. The check of ωB97M-V, whose marks were 2 powers of ten, 50% and 85%, was missed."], "members": [{"member": "n = 1", "note": "[Fe(H₂O)₆]³⁺ + C₅H₇O₂⁻ ⇌ [Fe(C₅H₇O₂)(H₂O)₄]²⁺ + 2 H₂O.", "ωB97M-V": 13.9, "PBE0-D3(BJ)": 15.2, "r²SCAN-D4": 15.2}, {"member": "n = 2", "note": "[Fe(C₅H₇O₂)(H₂O)₄]²⁺ + C₅H₇O₂⁻ ⇌ [Fe(C₅H₇O₂)₂(H₂O)₂]⁺ + 2 H₂O.", "ωB97M-V": 11.2, "PBE0-D3(BJ)": 11.6, "r²SCAN-D4": 11.3}], "agreement": {"margin": 0.5, "all methods": {"on_each_member's_sign": {"agree": 2, "disagree": 0}, "on_each_pair's_order": {"agree": 1, "disagree": 0}}, "PBE0-D3(BJ) against ωB97M-V": {"on_each_member's_sign": {"agree": 2, "disagree": 0}, "on_each_pair's_order": {"agree": 1, "disagree": 0}, "mean_difference": 0.85, "mean_absolute_difference_as_percent_of_the_mean_size": 6.8, "mean_absolute_difference_in_changes_between_members_as_percent_of_their_mean_size": 33.3}, "r²SCAN-D4 against ωB97M-V": {"on_each_member's_sign": {"agree": 2, "disagree": 0}, "on_each_pair's_order": {"agree": 1, "disagree": 0}, "mean_difference": 0.7, "mean_absolute_difference_as_percent_of_the_mean_size": 5.6, "mean_absolute_difference_in_changes_between_members_as_percent_of_their_mean_size": 44.4}}}, {"quantity": "log₁₀ K of binding, with no outer waters", "methods_and_checks": ["Single points in def2-TZVPD and SMD water, with any CCSD(T) in a local approximation (DLPNO) and near its basis limit, on B3LYP-D4's structures and vibrations of the lowest forms that a learned potential proposed, at 25 °C. Each species' form was chosen by ωB97M-V, allowing for outer waters, and so needn't be its lowest without them, or in another method. Against 553 binding constants that were measured, or follow from measured constants, ωB97M-V's values with no outer waters were 9.3 powers of ten off on average (185% of their mean size), with a mean error of +9.3. The other methods' average misses were: PBE0-D3(BJ) 10.0, r²SCAN-D4 10.1, LC-ωPBE-D3(BJ) 10.4, CCSD(T) 9.1 (on 188). Between like-charged cases that differ only in the ion or the ligand, the 2741 changes were off by 121% of their measured mean size, and 93% of the 1754 of a power of ten or more had the right sign. Within one oxidation state, the 2708 changes were off by 120% of their measured mean size, and 93% of the 1736 of a power of ten or more had the right sign. The check of ωB97M-V, whose marks were 2 powers of ten, 50% and 85%, was missed."], "members": [{"member": "n = 1", "note": "[Fe(H₂O)₆]³⁺ + C₅H₇O₂⁻ ⇌ [Fe(C₅H₇O₂)(H₂O)₄]²⁺ + 2 H₂O.", "ωB97M-V": 26.8, "PBE0-D3(BJ)": 27.7, "r²SCAN-D4": 28.8, "LC-ωPBE-D3(BJ)": 27.8}, {"member": "n = 2", "note": "[Fe(C₅H₇O₂)(H₂O)₄]²⁺ + C₅H₇O₂⁻ ⇌ [Fe(C₅H₇O₂)₂(H₂O)₂]⁺ + 2 H₂O.", "ωB97M-V": 21.8, "PBE0-D3(BJ)": 21.8, "r²SCAN-D4": 22.0, "LC-ωPBE-D3(BJ)": 22.4}], "agreement": {"margin": 0.5, "all methods": {"on_each_member's_sign": {"agree": 2, "disagree": 0}, "on_each_pair's_order": {"agree": 1, "disagree": 0}}, "PBE0-D3(BJ) against ωB97M-V": {"on_each_member's_sign": {"agree": 2, "disagree": 0}, "on_each_pair's_order": {"agree": 1, "disagree": 0}, "mean_difference": 0.45, "mean_absolute_difference_as_percent_of_the_mean_size": 1.9, "mean_absolute_difference_in_changes_between_members_as_percent_of_their_mean_size": 18.0}, "r²SCAN-D4 against ωB97M-V": {"on_each_member's_sign": {"agree": 2, "disagree": 0}, "on_each_pair's_order": {"agree": 1, "disagree": 0}, "mean_difference": 1.1, "mean_absolute_difference_as_percent_of_the_mean_size": 4.5, "mean_absolute_difference_in_changes_between_members_as_percent_of_their_mean_size": 36.0}, "LC-ωPBE-D3(BJ) against ωB97M-V": {"on_each_member's_sign": {"agree": 2, "disagree": 0}, "on_each_pair's_order": {"agree": 1, "disagree": 0}, "mean_difference": 0.8, "mean_absolute_difference_as_percent_of_the_mean_size": 3.3, "mean_absolute_difference_in_changes_between_members_as_percent_of_their_mean_size": 8.0}}}, {"quantity": "the product's shortest bond from the centre to that ligand, in Å", "methods_and_checks": ["B3LYP-D4 in C-PCM water, with no outer waters. Each species' form was chosen by ωB97M-V, allowing for outer waters, and so needn't be its lowest without them, or in another method."], "members": [{"member": "n = 1", "note": "In [Fe(C₅H₇O₂)(H₂O)₄]²⁺.", "B3LYP-D4": 1.928}, {"member": "n = 2", "note": "In [Fe(C₅H₇O₂)₂(H₂O)₂]⁺.", "B3LYP-D4": 1.963}]}]}